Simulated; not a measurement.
{"material": "Fm-3m Rh₂P(110) on Cmcm ScSi(010)", "family": "joints between two conductors", "design": {"substrate": "ScSi", "film": "Rh2P", "fit": 1}, "method": "One abrupt interface between two stoichiometric slabs in vacuum, at 0 K, with the film strained to the substrate. Each crystal was relaxed beforehand in r²SCAN+rVV10 in VASP. The learned potential PET-MAD ranked its faces and endings, and with D3 chose the arrangement, and but for a ferromagnet set the film's thinning and inner displacements and each slab's far face, which DFT holds as they are. r²SCAN+rVV10 in our DFT code (PAW, 480 eV, dipole correction) relaxed up to 6 Å on each side of the interface, and the same atoms of each slab alone, for up to three pairs of endings. The values are those of the pair with the highest work of separation less what its two cuts cost in the potential.", "check_against_measurements": {"summary": "The works were compared with published values for 30 pairs. The 6 pairs of solid elements, whose values rest on estimated surface energies, were 0.27 J/m² off (root mean square), but the 24 of a metal on a carbide, nitride or boride, mostly measured as liquid drops and then raised by 28% (the median by which the solid metals' calculated surface energies exceed their liquids' measured surface tensions), were 1.3 J/m² too high on average, and their differences hardly beat predicting none (1.15 against 1.26 J/m²). The work functions of 41 faces, nearly all of elements, were 0.31 eV off, and 0.11 eV too low on average. Works between other compounds, and the distance, are unchecked. About a fifth of the library was added after this comparison: most of its magnets, ordered alloys and semimetals, every crystal of over 24 atoms, and those with Pr, Nd or a noble gas.", "properties": {"work of separation": {"bar": "missed, with an error in a change of 1.18 J/m², against a bar of 0.45 and 1.44 for predicting no change", "least_change_taken_as_resolved": "1.45 J/m²"}, "contact potential": {"bar": "missed, with an error in a change of 0.41 eV, against a bar of 0.30 and 0.82 for predicting no change", "least_change_taken_as_resolved": "0.45 eV"}}}, "warnings": ["Nothing tests whether the two crystals would react, or whether this interface could be grown. Other faces, endings or oxygen contents can give very different values."], "substrate": {"formula": "ScSi", "space_group": "Cmcm", "lattice_lengths_A": [3.986, 9.885, 3.663], "face": "(010)", "cells_in_the_ending": 1, "outer_planes_before_relaxing": "Sc, Si at 0.6 Å, Si at 2.2 Å, Sc at 2.8 Å", "bare_work_function_eV": 2.65}, "film": {"formula": "Rh2P", "space_group": "Fm-3m", "lattice_lengths_A": [5.498, 5.498, 5.498], "face": "(110)", "cells_in_the_ending": 1, "outer_planes_before_relaxing": "Rh₂P, Rh₂P at 1.9 Å", "bare_work_function_eV": 4.89}, "fit": "2 cells of Rh₂P(110) on 3 of ScSi(010), with [1-10] along [100], in 43.8 Å² and 72 atoms; the film is strained by +2.5% and −0.1% in the plane and −1.6% along its normal", "values": {"work_of_separation_J_per_m2": 3.4, "shortest_distance_across_A": 2.39, "contact_potential_eV": 2.23}, "standard_errors": {}, "definitions": {"work_of_separation_J_per_m2": "The energy to part the interface into two relaxed slabs, with the film still strained.", "shortest_distance_across_A": "The shortest distance between an atom of the substrate and one of the film.", "contact_potential_eV": "The film's work function less the substrate's, on the bare faces that join."}, "search": ["the learned potential PET-MAD, with D3's dispersion, relaxed 32 placings, and has a work of separation of 3.87 J/m² for this one", "ScSi ends, before relaxing and in one cell of its face, in Sc, Si at 0.6 Å, Si at 2.2 Å, Sc at 2.8 Å", "Rh₂P ends, before relaxing and in one cell of its face, in Rh₂P, Rh₂P at 1.9 Å"], "other_endings": [], "bonding": "shortest distance across 2.39 Å (Rh–Si, the film's atom first); contacts within 1.17 times their covalent radii and 0.7 Å of both atoms' shortest: Rh–Si 9.1 per nm² at 2.39–2.63 Å, P–Sc 6.8 per nm² at 2.41–2.81 Å, Rh–Sc 9.1 per nm² at 2.74 Å", "structure": {"cell_A": [[0.0, 3.986, 0.0], [-10.989, 0.0, 0.0], [0.0, 0.0, 38.4]], "symbols": "Sc Si Si Sc Sc Si Si Sc Sc Si Si Sc Sc Si Si Sc Sc Si Si Sc Sc Si Si Sc Sc Si Si Sc Sc Si Si Sc Sc Si Si Sc Rh Rh P Rh Rh P Rh Rh P Rh Rh P Rh Rh P Rh Rh P Rh Rh P Rh Rh P Rh Rh P Rh Rh P Rh Rh P Rh Rh P", "substrate_atoms": 36, "positions_from_the_learned_potential_A": [[-6.42, 0.0, 7.29], [-4.58, 2.0, 7.74], [-6.42, 1.99, 9.34], [-4.58, 0.0, 9.93], [-6.41, 1.99, 12.09], [-4.58, 0.0, 12.67], [-6.41, 0.0, 14.26], [-4.58, 1.99, 14.84], [-6.36, 0.0, 16.97], [-4.56, 1.99, 17.63], [-6.47, 1.99, 19.07], [-4.79, 0.0, 19.89], [-2.75, 0.0, 7.29], [-0.92, 2.0, 7.74], [-2.75, 1.99, 9.34], [-0.92, 0.0, 9.93], [-2.75, 1.99, 12.09], [-0.92, 0.0, 12.67], [-2.75, 0.0, 14.26], [-0.92, 1.99, 14.84], [-2.75, 0.0, 17.14], [-0.94, 1.99, 17.63], [-2.75, 1.99, 19.35], [-0.71, 3.99, 19.89], [-10.08, 0.0, 7.29], [-8.25, 2.0, 7.74], [-10.08, 1.99, 9.34], [-8.25, 0.0, 9.93], [-10.07, 1.99, 12.09], [-8.24, 0.0, 12.67], [-10.07, 0.0, 14.26], [-8.24, 1.99, 14.84], [-10.13, 0.0, 16.97], [-8.24, 1.99, 17.47], [-10.02, 1.99, 19.07], [-8.24, 0.0, 19.46], [-9.62, 0.0, 31.11], [-1.36, 0.0, 31.11], [-10.99, 2.0, 31.1], [-1.39, 2.0, 29.23], [-9.6, 2.0, 29.23], [-2.74, 0.01, 29.28], [-9.62, 0.0, 27.35], [-1.37, 0.0, 27.35], [-10.99, 2.0, 27.35], [-1.37, 2.0, 25.45], [-9.61, 2.0, 25.44], [-2.74, 0.01, 25.47], [-9.65, 0.0, 23.56], [-1.34, 0.0, 23.59], [-10.98, 2.0, 23.49], [-1.44, 2.0, 21.6], [-9.64, 2.0, 21.43], [-2.74, 0.01, 21.81], [-4.13, 0.0, 31.11], [-6.85, 0.0, 31.11], [-5.49, 2.0, 31.1], [-6.88, 2.0, 29.23], [-4.11, 2.0, 29.23], [-8.24, 0.01, 29.28], [-4.12, 0.0, 27.35], [-6.86, 0.0, 27.35], [-5.49, 2.0, 27.35], [-6.87, 2.0, 25.44], [-4.12, 2.0, 25.45], [-8.24, 0.01, 25.47], [-4.15, 0.0, 23.58], [-6.83, 0.0, 23.56], [-5.5, 2.0, 23.49], [-6.84, 2.0, 21.43], [-4.05, 1.99, 21.6], [-8.24, 0.0, 21.85]], "relaxed_positions_A": [[-6.42, 0.0, 7.29], [-4.58, 2.0, 7.74], [-6.42, 1.99, 9.34], [-4.58, 0.0, 9.93], [-6.41, 1.99, 12.09], [-4.58, 0.0, 12.67], [-6.41, 0.0, 14.26], [-4.58, 1.99, 14.84], [-6.38, 0.0, 16.99], [-4.56, 1.99, 17.63], [-6.46, 1.99, 19.12], [-4.76, 0.0, 19.88], [-2.75, 0.0, 7.29], [-0.92, 2.0, 7.74], [-2.75, 1.99, 9.34], [-0.92, 0.0, 9.93], [-2.75, 1.99, 12.09], [-0.92, 0.0, 12.67], [-2.75, 0.0, 14.26], [-0.92, 1.99, 14.84], [-2.75, 0.0, 17.14], [-0.93, 1.99, 17.63], [-2.75, 1.99, 19.32], [-0.73, 3.99, 19.87], [-10.08, 0.0, 7.29], [-8.25, 2.0, 7.74], [-10.08, 1.99, 9.34], [-8.25, 0.0, 9.93], [-10.07, 1.99, 12.09], [-8.24, 0.0, 12.67], [-10.07, 0.0, 14.26], [-8.24, 1.99, 14.84], [-10.1, 0.0, 16.99], [-8.24, 1.99, 17.5], [-10.02, 1.99, 19.12], [-8.24, 0.0, 19.47], [-9.62, 0.0, 31.17], [-1.36, -0.0, 31.16], [-10.99, 2.0, 31.16], [-1.39, 1.99, 29.29], [-9.6, 1.99, 29.29], [-2.74, 0.0, 29.34], [-9.62, 0.0, 27.41], [-1.37, 0.0, 27.41], [-10.99, 2.0, 27.41], [-1.37, 1.99, 25.49], [-9.61, 2.0, 25.48], [-2.74, 0.0, 25.52], [-9.65, 0.0, 23.59], [-1.35, 0.0, 23.6], [-10.97, 2.0, 23.52], [-1.44, 2.0, 21.61], [-9.63, 1.99, 21.47], [-2.74, 0.0, 21.83], [-4.13, 0.0, 31.17], [-6.85, -0.0, 31.16], [-5.49, 2.0, 31.16], [-6.88, 1.99, 29.29], [-4.11, 1.99, 29.29], [-8.24, 0.0, 29.34], [-4.12, 0.0, 27.41], [-6.86, 0.0, 27.41], [-5.49, 2.0, 27.41], [-6.87, 1.99, 25.48], [-4.12, 2.0, 25.49], [-8.24, 0.0, 25.52], [-4.14, 0.0, 23.6], [-6.83, 0.0, 23.59], [-5.5, 2.0, 23.52], [-6.85, 1.99, 21.47], [-4.05, 1.99, 21.61], [-8.24, 0.0, 21.88]], "largest_force_eV_per_A": 0.017}, "run_times": ["structure search with the learned potential PET-MAD and D3 (72 atoms): 133 s on 16 vCPUs (AMD EPYC).", "r²SCAN+rVV10 relaxation of a slab in our DFT code, 3 runs (36 to 72 atoms): 26 to 148 s each on 16 vCPUs (AMD EPYC, Intel Xeon).", "r²SCAN+rVV10 single point of a slab in our DFT code, 3 runs (36 to 72 atoms): 18 to 114 s each on 16 vCPUs (AMD EPYC)."]}